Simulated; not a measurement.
{"formula": "AmNi2GeP", "space_group": "I4mm", "property": "Bader charges", "method": {"name": "r²SCAN, with Bader's analysis of the density", "program": "our DFT code", "known_error": "In our tests on over 100 crystals, our DFT code's and VASP's mean charges of an element differed by 0.01 e in the median, and by about 0.3 e at most, in perchlorates, where our DFT code's match a calculation with all the electrons."}, "notes": ["A Bader charge is not an oxidation state: in a salt it's usually smaller, and in an alloy it also counts how the atoms share the space.", "Our own script averages the atoms' charges, and gives any maximum of the density on a bond between two like atoms of a non-metal or metalloid to those atoms.", "Electrons between the atoms, as in an electride, count as an atom's unless the density has a maximum there.", "The values leave out spin–orbit coupling.", "The remaining notes are on the crystal's structure and ground state.", "Nearly all the compounds of Am from which the hull is built are copies of like elements' compounds, so a missing competing phase is likelier than usual.", "A partly filled 5f shell has several states in r²SCAN, and a calculation can end in one that is up to 0.1 eV per atom above the lowest, with another gap and another ranking of the magnetic orders. In our tests, r²SCAN's volumes for metals with moments on americium ran from 4 to 15% too large. In our tests against measurement, r²SCAN bound trivalent americium too weakly, by about 0.8 eV for each Am atom, and tetravalent by 0.4. So it can make americium divalent where it really isn't.", "The ground state's moments on americium are the spins alone, without the orbital moments that spin–orbit coupling brings. In trivalent americium, the usual kind, the orbital moment cancels the spin, so americium may really have no moment.", "DFT can miss strong correlation in the 5f bands of americium, so the real states at the Fermi level may be quite different.", "r²SCAN can give a metal moments that are too large, or that the real one lacks, and can choose the wrong order."], "values": {"mean_charges_e": {"Am": 1.32, "Ni": -0.11, "Ge": -0.27, "P": -0.82}, "mean_basin_volumes_Å3": {"Am": 19.5, "Ni": 12.3, "Ge": 16.5, "P": 16.9}}, "structure": {"cell": {"a": 3.992, "c": 9.725}, "sites": [["Am", "2a", 0, 0, 0], ["Ni", "4b", 0, 0.5, 0.2403], ["Ge", "2a", 0, 0, 0.37], ["P", "2a", 0, 0, 0.6301]], "relaxed_in": "r²SCAN", "starting_structure": "a calculated one, made by putting other elements into a structure from the Materials Project or the Crystallography Open Database, with its cell estimated from like compounds, by learned potentials and a fit to DFT's volumes"}, "ground_state": {"method": "r²SCAN", "program": "our DFT code", "energy_above_hull_meV_per_atom": 0, "magnetic_order": "antiferromagnetic"}, "run_times": {"this_property": ["Our DFT code, r²SCAN single point with Bader charges (10 atoms, 588 k-points, spin-polarised): 18 s on 16 vCPUs (AMD EPYC)."]}}